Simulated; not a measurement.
{"formula": "GaV4Se8", "space_group": "C222_1", "property": "a calculation that gave no result", "of": "a U for most anions' p and metals' d shells, and the gap", "method": {"name": "ACBN0, starting from the crystal as relaxed in HSE06", "program": "Octopus 16.4", "in_general": "ACBN0 gives most anions' p shells and most metals' filled or filling d shells a U, from their Hartree–Fock energy, self-consistently in PBEsol without spin–orbit coupling. Its orbitals aren't orthogonalised, which can change gaps by 1 eV. A magnet starts from its ground state's order, and its orbitals' states aren't searched. On 67 crystals, four magnetic, our tests missed measured gaps by 0.5 eV on average, and by up to 2.4. Our own scripts read the gaps from them."}, "notes": ["Its times may leave out other runs that it had begun."], "structure": {"cell": {"a": 10.212, "b": 10.383, "c": 10.374}, "sites": [["Ga", "4a", 0.2463, 0, 0], ["V", "8c", 0.143, 0.3939, 0.1079], ["V", "8c", 0.1469, 0.118, 0.3839], ["Se", "8c", 0.1134, 0.1407, 0.1334], ["Se", "8c", 0.1156, 0.3692, 0.3619], ["Se", "8c", 0.1185, 0.3708, 0.8732], ["Se", "8c", 0.1202, 0.119, 0.6222]], "relaxed_in": "HSE06", "starting_structure": "a measured one from the Crystallography Open Database"}, "notes_on_the_results": {"notes": ["The calculation was stopped at our limit on time or memory, which doesn't show that ACBN0 fails here."]}, "run_times": {"this_calculation": ["Octopus, PBEsol ACBN0 self-consistent DFT+U ground state, unfinished (26 atoms, 2×2×2 k-mesh, 44×44×62 real-space grid, spin-polarised): 9.8 h on 60 vCPUs (Intel Xeon)."]}}